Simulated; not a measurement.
{"material": "amorphous SiO₂/largely crystalline HfO₂ with an oxide layer of 50% Nb and 50% Ta", "family": "dipole layers between amorphous silica and largely crystalline hafnia", "design": {"dopant": "Nb", "codopant": "Ta", "share": 50}, "added_cations_1e14_per_cm2": {"Nb": 3.63, "Ta": 3.63}, "method": "Learned potentials made this structure. NEP89 quenched the two films, and PET-MAD relaxed them, and then, with every mass set to 25 u, melted the middle of the stack at 5000 K, held it at 3200 K for 4.5 ps, cooled it to 1400 K in 9 ps and then to 100 K, and relaxed it. r²SCAN at 500 eV (PAW, Γ point, dipole correction) then relaxed it for up to 12 steps, towards 0.12 eV/Å. Atoms tagged 0 stayed where the potentials put them, and those tagged 2 moved as one body. The undoped stacks' and crystalline oxides' values were calculated beforehand in the DFT code, with the same PAW files. A threshold shift is the vacuum step of a blank, which is the same stack with a layer of HfO₂, less this stack's.", "check_against_measurements": "This method missed its check: for six elements, differences between mean shifts were 0.32 V off, where 0.25 was allowed and predicting no change gives 0.44. That supports a large change's direction, and not its size. The other quantities are unchecked. No measured shift was compared for Nb.", "limits": "There is no silicon channel, gate metal or fixed charge, and the layer was put at the interface by hand. The potentials have no explicit long-range electrostatics. PET-MAD's energies favour large dipoles more than r²SCAN's do, so it probably exaggerates differences between layers. The slab's free faces can set its gap. The melt's height is fixed by an assumed volume for each oxide, which the added thickness mostly repeats.", "note": "This is one small glass. Its step scatters from glass to glass by 0.6 to 1.2 V, depending on the layer, so only the mean of many is a prediction. A state's shares are as the DFT code divides it among the atoms, and another division would give other shares.", "zero_of_the_shifts": "The blank only adds HfO₂ to HfO₂, which should shift nothing, yet its vacuum step lies 0.26 ± 0.05 V from that of the stack with no layer, for an unknown cause. So the zero of these shifts is unsure by about that much, and those from the blank were mostly more negative than the measured ones. This layer's mean shift is negative from the blank and positive from the stack with no layer, so the calculation doesn't show which way it moves a threshold.", "threshold_shift_of_all_cells_V": {"mean": -0.201, "standard_error": 0.067, "cells": 128, "mean_from_the_stack_with_no_layer": 0.063}, "r2SCAN": {"vacuum_step_hafnia_less_silica_eV": -2.241, "slab_gap_eV": 3.526, "highest_filled_state_shares": {"O": 0.96, "Si": 0.03, "Hf": 0.0, "Ta": 0.01, "Nb": 0.0}, "lowest_empty_state_shares": {"O": 0.31, "Si": 0.0, "Hf": 0.05, "Ta": 0.06, "Nb": 0.59}, "threshold_shift_V": 0.417, "largest_force_left_eV_per_angstrom": 0.098, "dopants": {"Nb": {"effective_coordination_number": 4.91, "oxygen_bond_angstrom": 1.934, "share_of_its_oxygens_on_Si": 0.06, "share_of_its_oxygens_on_Hf": 0.67}, "Ta": {"effective_coordination_number": 5.03, "oxygen_bond_angstrom": 1.949, "share_of_its_oxygens_on_Si": 0.2, "share_of_its_oxygens_on_Hf": 0.6}}, "Si_O_Si_bridges": 45, "oxygens_on_one_Si": 6, "O_O_bonds": 0}, "structure_from_the_learned_potentials": {"cell_angstrom": [10.5, 10.5, 30.0], "elements": "O Si O O O O O O Si Si O O O Si O O O Si O O Si O O O Si Si O Si Si Si Si O O O O O O Si Si O Si O Si O O O O O Si Si O O O Si O O O Si O O Si O Si O O Si Si O O O O O Hf O O O Hf O O O O O O O O O Hf O Hf O O O O O O O Hf O O O O O Hf O Hf O O O Hf O Hf Hf Hf O O O Hf O Hf Hf O O O Hf Hf O Hf O Hf O O Hf O O O Hf O Hf Hf Hf O Hf O O O O O Ta O Ta Nb O O Nb O O O O O O O O O O O O Ta Nb Ta Nb O O", "tags": "1100001100011111010100011011000110001000100101011100010010010101011010002121112222112222121221221112211112122222121211112112212221221111121221111111111111111111111111111111", "positions_angstrom": [[4.043, 9.516, 21.056], [0.711, 1.219, 9.377], [7.84, 9.416, 5.783], [8.157, 5.403, 7.572], [1.144, 0.239, 6.029], [3.814, 4.537, 5.77], [6.083, 8.976, 10.523], [6.618, 0.907, 9.862], [5.002, 1.686, 6.305], [2.759, 5.348, 6.733], [5.724, 2.92, 5.559], [1.828, 3.444, 12.407], [4.145, 10.444, 9.451], [3.139, 0.41, 10.627], [7.186, 4.799, 11.712], [4.539, 1.26, 18.625], [7.448, 3.324, 9.08], [8.821, 5.128, 11.526], [1.737, 1.59, 8.152], [3.455, 10.052, 11.938], [8.158, 5.497, 5.944], [0.932, 2.723, 5.831], [3.029, 6.828, 6.151], [9.167, 5.068, 9.934], [9.381, 8.271, 11.868], [9.995, 9.21, 8.835], [9.74, 8.573, 10.302], [0.378, 2.815, 11.934], [6.322, 9.556, 6.349], [4.019, 7.942, 6.767], [8.679, 4.283, 8.622], [5.277, 5.721, 10.134], [9.302, 6.614, 12.047], [1.177, 5.092, 6.631], [6.14, 9.698, 7.967], [0.122, 8.522, 5.786], [1.975, 10.465, 14.028], [4.744, 5.787, 8.629], [5.435, 4.437, 6.014], [9.903, 0.354, 8.884], [5.67, 4.498, 11.147], [5.652, 0.36, 5.688], [0.051, 3.935, 6.409], [4.465, 4.229, 12.254], [9.838, 3.474, 7.804], [3.308, 1.998, 10.929], [8.956, 8.503, 7.822], [1.587, 0.176, 10.265], [0.407, 0.029, 13.566], [6.221, 2.317, 9.196], [4.578, 7.365, 8.203], [5.369, 8.294, 5.935], [9.338, 4.465, 5.455], [6.321, 8.862, 12.12], [8.583, 6.984, 5.544], [2.973, 9.179, 6.676], [0.323, 2.485, 10.319], [1.333, 9.26, 6.633], [5.412, 1.902, 7.85], [9.72, 3.943, 12.222], [9.041, 8.372, 6.201], [5.715, 10.034, 13.063], [1.845, 1.586, 6.532], [7.919, 8.784, 12.324], [5.596, 4.886, 7.576], [3.382, 2.944, 12.257], [5.735, 10.1, 9.453], [3.397, 1.702, 6.122], [10.434, 9.149, 12.776], [3.217, 5.222, 8.315], [0.969, 8.95, 8.19], [6.674, 5.241, 5.315], [6.392, 7.694, 24.259], [3.869, 1.923, 13.43], [10.348, 5.955, 24.632], [6.044, 6.474, 14.939], [7.929, 5.681, 19.217], [8.95, 2.444, 17.112], [2.29, 9.451, 24.679], [5.094, 9.443, 24.628], [2.608, 4.196, 22.855], [10.389, 4.207, 22.669], [4.524, 6.564, 18.479], [3.756, 4.112, 19.082], [2.29, 5.946, 24.673], [7.864, 0.697, 22.868], [6.39, 0.694, 24.255], [7.536, 9.448, 24.685], [0.208, 4.134, 20.598], [10.395, 0.698, 22.672], [8.614, 7.644, 19.189], [10.34, 2.459, 24.623], [2.614, 0.696, 22.864], [3.691, 9.47, 17.847], [5.145, 7.688, 22.67], [7.867, 7.701, 22.874], [10.064, 0.618, 16.825], [7.105, 0.9, 20.244], [6.37, 6.138, 20.418], [5.138, 4.193, 22.662], [2.284, 2.45, 24.674], [2.041, 0.726, 19.209], [5.157, 0.631, 20.522], [9.033, 9.386, 20.993], [10.416, 3.887, 17.185], [10.397, 7.712, 22.679], [9.264, 2.405, 20.938], [7.861, 4.202, 22.862], [3.728, 5.945, 23.146], [7.531, 2.448, 24.674], [8.979, 5.951, 23.158], [1.14, 4.2, 24.252], [1.832, 6.041, 15.314], [5.143, 0.69, 22.667], [0.464, 7.501, 15.516], [5.093, 5.939, 24.624], [4.851, 7.664, 20.392], [0.974, 9.651, 17.243], [10.252, 7.705, 20.592], [8.131, 2.263, 19.094], [5.089, 2.446, 24.621], [1.378, 4.041, 18.679], [2.886, 7.742, 19.676], [1.146, 7.701, 24.262], [1.141, 0.7, 24.257], [3.889, 5.856, 21.023], [3.73, 9.447, 23.151], [7.536, 5.944, 24.683], [8.974, 2.451, 23.149], [6.808, 3.733, 19.5], [10.346, 9.459, 24.643], [3.725, 2.447, 23.144], [4.391, 2.441, 21.043], [0.969, 2.049, 17.268], [3.403, 2.781, 16.688], [7.963, 9.629, 19.175], [10.038, 0.27, 14.922], [6.386, 4.195, 24.25], [0.361, 0.862, 20.641], [8.983, 9.451, 23.163], [2.615, 7.699, 22.867], [5.171, 4.297, 20.551], [9.548, 5.954, 17.36], [9.212, 5.884, 21.009], [6.055, 9.127, 19.568], [4.797, 0.43, 15.59], [2.753, 6.166, 13.537], [10.106, 7.744, 17.144], [6.897, 5.802, 17.509], [3.907, 0.026, 13.739], [4.438, 6.936, 13.9], [0.146, 1.385, 12.671], [1.077, 9.422, 20.6], [5.303, 10.409, 17.235], [1.207, 5.928, 20.428], [0.614, 7.85, 18.749], [5.402, 3.17, 10.271], [9.563, 0.624, 19.002], [3.92, 8.594, 14.405], [7.062, 0.555, 17.763], [1.936, 6.182, 17.424], [0.738, 4.455, 15.508], [3.816, 6.308, 15.841], [8.91, 9.23, 17.189], [5.548, 7.45, 12.453], [1.357, 2.551, 20.866], [2.078, 9.343, 18.801], [5.535, 6.787, 16.75], [2.781, 2.478, 18.263], [2.653, 5.822, 19.045], [9.311, 4.08, 19.06], [5.986, 8.607, 16.861]]}, "structure_after_r2SCAN": {"cell_angstrom": [10.5, 10.5, 30.0], "elements": "O Si O O O O O O Si Si O O O Si O O O Si O O Si O O O Si Si O Si Si Si Si O O O O O O Si Si O Si O Si O O O O O Si Si O O O Si O O O Si O O Si O Si O O Si Si O O O O O Hf O O O Hf O O O O O O O O O Hf O Hf O O O O O O O Hf O O O O O Hf O Hf O O O Hf O Hf Hf Hf O O O Hf O Hf Hf O O O Hf Hf O Hf O Hf O O Hf O O O Hf O Hf Hf Hf O Hf O O O O O Ta O Ta Nb O O Nb O O O O O O O O O O O O Ta Nb Ta Nb O O", "tags": "1100001100011111010100011011000110001000100101011100010010010101011010002121112222112222121221221112211112122222121211112112212221221111121221111111111111111111111111111111", "positions_angstrom": [[3.63, 9.026, 21.066], [0.712, 1.212, 9.37], [7.84, 9.416, 5.783], [8.157, 5.403, 7.572], [1.144, 0.239, 6.029], [3.814, 4.537, 5.77], [5.962, 8.929, 10.552], [6.615, 0.867, 9.863], [5.002, 1.686, 6.305], [2.759, 5.348, 6.733], [5.724, 2.92, 5.559], [1.795, 3.306, 12.479], [4.128, 10.429, 9.439], [3.118, 0.36, 10.616], [7.162, 4.742, 11.718], [4.154, 0.795, 18.662], [7.448, 3.324, 9.08], [8.794, 5.069, 11.53], [1.737, 1.59, 8.152], [3.387, 9.961, 11.914], [8.158, 5.497, 5.944], [0.932, 2.723, 5.831], [3.029, 6.828, 6.151], [9.164, 5.035, 9.95], [9.281, 8.201, 11.834], [9.995, 9.21, 8.835], [9.675, 8.556, 10.289], [0.335, 2.74, 11.962], [6.322, 9.556, 6.349], [4.019, 7.942, 6.767], [8.679, 4.283, 8.622], [5.248, 5.664, 10.143], [9.272, 6.552, 12.043], [1.177, 5.092, 6.631], [6.14, 9.698, 7.967], [0.122, 8.522, 5.786], [1.841, 10.373, 14.002], [4.744, 5.787, 8.629], [5.435, 4.437, 6.014], [9.903, 0.354, 8.884], [5.64, 4.442, 11.157], [5.652, 0.36, 5.688], [0.051, 3.935, 6.409], [4.427, 4.148, 12.271], [9.838, 3.474, 7.804], [3.304, 1.938, 10.946], [8.956, 8.503, 7.822], [1.566, 0.15, 10.254], [0.275, -0.06, 13.55], [6.235, 2.287, 9.194], [4.578, 7.365, 8.203], [5.369, 8.294, 5.935], [9.338, 4.465, 5.455], [6.183, 8.709, 12.143], [8.583, 6.984, 5.544], [2.973, 9.179, 6.676], [0.326, 2.454, 10.345], [1.333, 9.26, 6.633], [5.412, 1.902, 7.85], [9.693, 3.891, 12.24], [9.041, 8.372, 6.201], [5.599, 9.853, 13.139], [1.845, 1.586, 6.532], [7.791, 8.623, 12.301], [5.596, 4.886, 7.576], [3.358, 2.839, 12.296], [5.714, 10.066, 9.459], [3.397, 1.702, 6.122], [10.314, 9.078, 12.753], [3.217, 5.222, 8.315], [0.969, 8.95, 8.19], [6.674, 5.241, 5.315], [5.993, 7.197, 24.26], [3.84, 1.791, 13.45], [9.95, 5.458, 24.633], [5.713, 6.164, 14.946], [7.506, 5.205, 19.22], [8.564, 1.989, 17.089], [1.891, 8.954, 24.68], [4.696, 8.946, 24.629], [2.21, 3.699, 22.856], [9.99, 3.71, 22.67], [4.143, 6.088, 18.469], [3.328, 3.642, 19.107], [1.892, 5.449, 24.674], [7.466, 0.2, 22.869], [5.992, 0.198, 24.256], [7.138, 8.951, 24.686], [-0.213, 3.666, 20.582], [9.997, 0.201, 22.673], [8.228, 7.168, 19.185], [9.942, 1.962, 24.624], [2.216, 0.199, 22.865], [3.3, 9.023, 17.817], [4.747, 7.191, 22.671], [7.468, 7.204, 22.875], [9.666, 0.192, 16.811], [6.705, 0.438, 20.268], [5.957, 5.661, 20.412], [4.739, 3.696, 22.663], [1.886, 1.954, 24.675], [1.664, 0.23, 19.231], [4.768, 0.138, 20.543], [8.635, 8.909, 20.998], [10.024, 3.463, 17.143], [9.998, 7.215, 22.68], [8.858, 1.931, 20.941], [7.462, 3.705, 22.863], [3.33, 5.448, 23.146], [7.133, 1.951, 24.675], [8.58, 5.454, 23.159], [0.742, 3.703, 24.253], [1.524, 5.652, 15.254], [4.745, 0.193, 22.668], [0.13, 7.071, 15.494], [4.695, 5.442, 24.625], [4.445, 7.185, 20.395], [0.567, 9.188, 17.244], [9.867, 7.211, 20.574], [7.715, 1.79, 19.083], [4.691, 1.949, 24.622], [0.968, 3.621, 18.669], [2.498, 7.268, 19.662], [0.748, 7.204, 24.263], [0.743, 0.203, 24.258], [3.489, 5.375, 21.026], [3.332, 8.95, 23.152], [7.138, 5.447, 24.684], [8.576, 1.954, 23.15], [6.394, 3.266, 19.496], [9.948, 8.962, 24.644], [3.326, 1.95, 23.145], [3.971, 1.95, 21.049], [0.548, 1.6, 17.358], [2.972, 2.278, 16.748], [7.567, 9.152, 19.181], [9.867, 0.067, 14.9], [5.988, 3.698, 24.251], [-0.056, 0.365, 20.636], [8.584, 8.954, 23.164], [2.217, 7.202, 22.868], [4.757, 3.807, 20.551], [9.189, 5.5, 17.32], [8.802, 5.392, 21.011], [5.665, 8.666, 19.62], [4.522, 0.158, 15.648], [2.478, 5.967, 13.502], [9.729, 7.299, 17.102], [6.519, 5.389, 17.502], [3.776, -0.123, 13.731], [4.171, 6.734, 13.868], [0.018, 1.323, 12.698], [0.66, 8.928, 20.573], [4.919, 10.02, 17.268], [0.797, 5.463, 20.429], [0.232, 7.341, 18.721], [5.41, 3.108, 10.294], [9.155, 0.157, 19.006], [3.697, 8.406, 14.352], [6.689, 0.123, 17.808], [1.613, 5.715, 17.376], [0.445, 4.041, 15.512], [3.466, 6.093, 15.809], [8.529, 8.787, 17.159], [5.378, 7.311, 12.494], [0.938, 2.072, 20.814], [1.685, 8.86, 18.773], [5.17, 6.416, 16.76], [2.336, 2.007, 18.317], [2.252, 5.36, 19.024], [8.902, 3.61, 19.036], [5.65, 8.219, 16.937]]}, "run_times": ["melt and quench of 2 cells with the learned potential PET-MAD, 64 runs (172 atoms): 2,566 to 5,999 s each on 4 vCPUs (AMD EPYC, Intel Xeon).", "r²SCAN relaxation, 128 runs (172 atoms): 135 to 1,030 s each on 16 vCPUs (AMD EPYC, Intel Xeon).", "HSE06 single point, 4 runs (172 atoms): 442 to 1,088 s each on 16 vCPUs (AMD EPYC, Intel Xeon)."]}